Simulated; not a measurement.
{"title": "A matched pair for the selective deposition of Mo: MoO₂Cl₂, with EtOH as the inhibitor, on Mo(110) and on SiO₂", "precursor": "MoO₂Cl₂ [dichlorodioxomolybdenum]", "inhibitor": "EtOH [ethanol]", "co-reactant": "H₂ [hydrogen]", "series": ["Selective deposition: each precursor, after EtOH [ethanol], on two surfaces. The first is bare Mo(110), and the second is amorphous SiO₂ with 4.1 OH per nm²", "Selective deposition: MoO₂Cl₂ [dichlorodioxomolybdenum], after each inhibitor, on two surfaces. The first is bare Mo(110), and the second is amorphous SiO₂ with 4.1 OH per nm²", "Selective deposition: MoO₂Cl₂ [dichlorodioxomolybdenum], after EtOH [ethanol], on two surfaces. The first is bare Mo(110), and the second is each member in turn"], "method": "Plane-wave PAW DFT, on periodic slabs. Learned potentials quenched any glass and proposed the poses and paths, and r²SCAN+rVV10 refined the lowest, so it gives the structures, bond lengths and charges. The other functionals' energies are single points on those structures, with hybrids only where the slab has a gap. A lower pose or path may exist, and only a few sorts of first reaction were searched. On a layer those were up to three sorts at what is left of the surface, and one attack on the inhibitor.", "known_errors": "Such calculations failed our test of whether they predict a measured selectivity. A kinetic rule, which we fixed beforehand, turned their energies into a call of growth on one surface, on the other, or with no selectivity. It was right for 22 of 50 published cases (44%), where always saying “no selectivity” is right for 25. Of the 25 selective cases it got 6 and had 3 backwards, and it called 9 of the other 25 selective. Where all the functionals agreed it was right for 19 of 38. On 24 further cases it got 11, as does that same guess. This tests the slabs, the energies and that rule together, and says nothing of any one energy's accuracy. The simpler comparisons of rates that are given here weren't tested themselves, and neither they nor the methods' agreement should be read as a forecast of whether or where a film grows. Each surface is one small, ideal patch, which is taken to stay as it is. A rate is that of the most reactive site that was found, however scarce, so a face with few such sites can seem as reactive as one with many. Steps, grain boundaries, dirt, later reactions, the precursor's decomposition in the gas and the growth of nuclei are left out, so a ratio of first steps' rates isn't a film's selectivity. This method's transition states missed our check against measurements: r²SCAN+rVV10 put 18 of 19, mostly of small molecules on silicon and metals, lower against the gas than experiments do, and was off by 0.38 eV on average (76% of their mean size, or 3.7 decades in a rate at 250 °C), and rev-vdW-DF2 by 0.30 eV (59%). A second check judged r²SCAN+rVV10's mean errors by pass marks that we fixed beforehand. Its measurements are mostly of small molecules, and its desorptions mostly of weakly bound ones, near 200 K. The 55 free-energy barriers to desorption from metals were 22% off, mostly too high, which passes, but is no better than guessing one value for all (rev-vdW-DF2 was 30% off, mostly too low, and misses). Without Au and Ag r²SCAN+rVV10's error is 32%, which would miss. The 31 on bare oxides and graphite were 18% off, which passes (rev-vdW-DF2 was 29% off, and misses). The 20 prefactors of desorption were 1.5 decades off, mostly too high, which only just passes, but is no better than guessing one value for all. The 16 free-energy barriers to a first reaction on metals were 26% off, mostly too low, which misses (rev-vdW-DF2 was 26% off, mostly too low, and misses). The 14 free-energy barriers to a layer's decomposition on metals were 51% off, mostly too high, which misses, and is no better than guessing one value for all (rev-vdW-DF2 was 50% off, and misses). The worst was four times too high, in a perfect layer that left its fragments no free site, and 3 more layers gave no value. The 10 chances that a precursor reacts at a collision were 4.2 decades off, too high in 8, which misses, and is no better than guessing one value for all (rev-vdW-DF2 was 4.0 decades off, too high in 8, and misses). About half of those references are our estimates from the dose that saturates a face, whereas the calculation is for its best site. The 12 chances that H₂ or CH₄ reacts at a collision with a metal were 1.6 decades off, too high in 12, which passes (rev-vdW-DF2 was 1.0 decades off, too high in 10, and passes). The 43 full layers' densities were 27% off, which misses. On metals the outcome was right for 42 of 43 molecules that react on heating, and 18 of 27 that leave whole, which misses. Another 5 of its slowest cases hadn't ended. No rate was checked for a precursor of Mo, Ru or Hf, on a native oxide, or for any precursor on a layer. The SiO₂ slab isn't in its lowest form. The values here count from the slab as it was prepared, unless they say otherwise.", "definitions": "Energies are electronic ones, in eV, with no zero-point term. A binding energy, a top and a reaction energy count from the surface and the molecule apart, and are negative where they lie lower. A reaction's top is its highest saddle, or what stands in for one, and its products may lie higher still. Its barrier is that top above the whole molecule's bound state, as it's given. No barrier was searched between that state and the gas or a path's start, so the desorption barrier is taken as the binding's size. A reaction's values are those of the site where its path was followed, and its product may lie lower at another. A table of the fastest reaction's rates takes each method's own fastest at each temperature. But on a layer each reaction's way in from the gas was followed too, and gives the top where it's the harder step. A layer's loss counts from the intact layer, with any co-reactant apart. It's that of one of the better-held molecules, so a weaker one may go sooner, and the last ones later. A method that has no value for it is given r²SCAN+rVV10's in the fates. Those and the uptakes are a freshly dosed layer's, before any co-reactant. A star marks what is bound to the surface, and ·H a molecule or ligand that has taken up a hydrogen.", "rates": {"about": "Rates are by transition-state theory, from each named method's energies on r²SCAN+rVV10's structures, with a value for each temperature. The spread is the range of the methods' logarithms. rev-vdW-DF2 and optB88-vdW are close kin, so their agreement shows little. Gases are ideal, with their translation, rigid rotation, symmetry number and spin. Calculated vibrations are r²SCAN+rVV10's harmonic ones, of the whole molecule and of the surface's light atoms that it engages. A small imaginary one counts as real, and any under 50 cm⁻¹ is raised to that. Vibrations from the clean face are r²SCAN+rVV10's harmonic ones for the same sort of state without the inhibitor, so they leave out any entropy that crowding takes. Estimated vibrations come from a rule of ours, which turns a gas's rigid motions into soft vibrations and is fitted to calculated ones, so their prefactors are only typical ones. On 919 calculated states, most of them outside that fit, it misses the free energy's thermal part by 12% on average (about 13-fold in a rate at 280 °C), and by far more with bulky ligands, so it's shifted to match a like calculated state where there is one. Every site is taken to cover 0.2 nm², to match the calculated one, to ignore its neighbours and to trap each molecule that strikes it while it's empty. Desorption follows from that by detailed balance. “At once” marks a constant over kT/h, about 10¹³ s⁻¹, where this theory fails and no spread is given. A reaction's rate is how fast an unreacted site is converted for good, if that were its only reaction. A product can fall back until its by-product leaves, or until a further step uses it up, which is assumed to take a second. Only the time that a site spends unreacted is counted, unless a reaction's note says otherwise, so a rate can exceed that step's. A reaction with no barrier, whose product lies below the bound molecule, is taken straight from the gas, with no wait as that molecule, so its rate is an upper limit. A layer's group that leaves as a molecule counts as lost only once it's in the gas. An H atom that splits off an arriving molecule on a metal is assumed not to return. The rate includes the wait for a molecule, so it can't exceed the collisions, and methods that all reach that limit may still differ on the barrier. Tunnelling, other conformers and a weakly bound molecule's free gliding are left out, so the spread isn't the whole error. These are single steps on an ideal face, and not rates of growth.", "celsius": [250, 400, 550], "pressures_Pa": {"precursor": 10, "inhibitor": 100, "co-reactant": 100}}, "surfaces": {"Mo(110)": {"is": "bare Mo(110)", "work_function_eV": {"r²SCAN+rVV10": 4.74}}, "SiO₂": {"is": "amorphous SiO₂ with 4.1 OH per nm²", "note": "This is one patch of 1.5 nm² of one glass, whose sites differ from each other and from other patches'. It has strained small rings, and hollows about 5 Å deep.", "slab's_band_edges_from_the_vacuum_eV": {"r²SCAN+rVV10": {"highest_filled": -8.15, "lowest_empty": -1.93}, "HSE06-D3(BJ)": {"highest_filled": -9.09, "lowest_empty": -1.75}}}}, "precursor_on_the_clean_surfaces": {"Mo(110)": {"cell": "1.12 nm², 64 atoms before the gas, 3×3 k-points and 540 eV", "doubts": ["Some of these results are doubtful; see the notes after them."], "whole_molecule": {"held_by": "4 bonds between its Mo and the face's Mo, 4 bonds between its O and the face's Mo and 5 bonds between its Cl and the face's Mo", "shortest_distances_Å": {"its Mo to the face's Mo": 2.39, "its O to the face's Mo": 1.91, "its Cl to the face's Mo": 2.51}, "its_most_stretched_bond": "Mo–Cl, by 27%", "bader_charge_of_the_bound_molecule_e": -2.42, "binding_energy_eV": {"r²SCAN+rVV10": -5.06, "rev-vdW-DF2": -4.54, "optB88-vdW": -4.52, "spread": "0.54 eV (11%)"}, "vibrations": "calculated", "desorption": {"log10_prefactor_per_second_at_400_C": 17.6, "log10_rate_constant_per_second": {"r²SCAN+rVV10": [-30.1, -19.5, -12.7], "rev-vdW-DF2": [-25.1, -15.5, -9.5], "optB88-vdW": [-24.9, -15.4, -9.4], "spread": [5.2, 4.1, 3.3]}}}, "fastest_reaction_by_r²SCAN+rVV10_at_400_C": {"equation": "MoO₂Cl₂ → MoO₂Cl* + Cl*", "doubts": ["Some of these results are doubtful; see the notes after them."], "sort": "scission of its Mo–Cl bond", "bader_charge_of_the_gas's_atoms_at_its_end_e": -2.71, "reaction_energy_eV": {"r²SCAN+rVV10": -5.98, "rev-vdW-DF2": -5.35, "optB88-vdW": -5.3, "spread": "0.68 eV (11%)"}, "vibrations": "calculated", "notes_on_the_results": {"doubts": ["No barrier was found on the path to its product, so its rate is an upper limit.", "Its reaction energy is that of a lower form of the product, to which no way was calculated."]}}, "other_reactions": [{"equation": "MoO₂Cl₂ → MoOCl* + O* + Cl*, in which further bonds part too", "doubts": ["Some of these results are doubtful; see the notes after them."], "r²SCAN+rVV10": {"reaction_energy_eV": -6.15}, "notes_on_the_results": {"doubts": ["Another proposed path, which might be lower, came to nothing in DFT.", "One of its bonds parts where no saddle was located, so its saddle is that of another stage.", "Bonds other than its own changed too, and the energies include that."]}}], "notes_on_the_results": {"doubts": ["The bound molecule has a bond far longer than in the gas (Mo–Cl, by 27%), so it's only loosely called whole.", "The single point of the bound molecule has a force of 0.18 eV/Å, where the run that made its structure had 0.02. That run had no spin, and the single point has moments."]}}, "SiO₂": "It isn't given here."}, "inhibitor_on_the_clean_surfaces": {"Mo(110)": {"cell": "1.12 nm², 64 atoms before the gas, 3×3 k-points and 540 eV", "whole_molecule": {"held_by": "2 bonds between its O and the face's Mo", "shortest_distances_Å": {"its O to the face's Mo": 2.36}, "its_most_stretched_bond": "C–O, by 3%", "bader_charge_of_the_bound_molecule_e": -0.04, "binding_energy_eV": {"r²SCAN+rVV10": -1.08, "rev-vdW-DF2": -0.92, "optB88-vdW": -0.96, "spread": "0.16 eV (15%)"}, "vibrations": "calculated", "desorption": {"log10_prefactor_per_second_at_400_C": 16.4, "log10_rate_constant_per_second": {"r²SCAN+rVV10": [7.1, 9.2, 10.5], "rev-vdW-DF2": [8.7, 10.4, 11.5], "optB88-vdW": [8.4, 10.2, 11.3], "spread": [1.6, 1.2, 1.0]}}}, "fastest_reaction_by_r²SCAN+rVV10_at_400_C": {"equation": "EtOH → OEt* + H*, by O–H scission", "sort": "scission of its O–H bond", "lengths_at_its_top_Å": {"O–H, parting": 1.18}, "bader_charge_of_the_gas's_atoms_at_its_end_e": -1.13, "vibrations": "calculated", "log10_prefactor_per_second_at_400_C": 13.1}, "other_reactions": [{"equation": "EtOH → C₂H₅O* + H*, by C–H scission"}]}, "SiO₂": {"whole_molecule": {"held_by": "1 hydrogen bond between its O and the face's H and 1 hydrogen bond between its H and the face's O", "shortest_distances_Å": {"its O to the face's H": 1.59, "its H to the face's O": 1.91}, "bader_charge_of_the_bound_molecule_e": 0.04, "binding_energy_eV": {"r²SCAN+rVV10": -1.0, "rev-vdW-DF2": -0.98, "optB88-vdW": -1.11, "HSE06-D3(BJ)": -1.01, "ωB97M-V": -0.96, "spread": "0.15 eV (15%)"}, "vibrations": "calculated", "desorption": {"log10_prefactor_per_second_at_400_C": 16.8, "log10_rate_constant_per_second": {"r²SCAN+rVV10": [8.3, 10.2, 11.4], "rev-vdW-DF2": [8.5, 10.4, 11.5], "optB88-vdW": [7.3, 9.4, 10.7], "HSE06-D3(BJ)": [8.2, 10.1, 11.3], "ωB97M-V": [8.7, 10.5, 11.6], "spread": [1.4, 1.1, 0.9]}}}, "fastest_reaction_by_r²SCAN+rVV10_at_400_C": {"equation": "OH* + EtOH → OEt* + H₂O", "doubts": ["Some of these results are doubtful; see the notes after them."], "sort": "condensation of its O–H with the face's O–H group", "lengths_at_its_top_Å": {"O–H, parting": 1.16, "Si–O, forming": 1.79, "H–O, forming": 1.18}, "reaction_energy_with_the_by_product_in_the_gas_eV": {"r²SCAN+rVV10": -0.16, "rev-vdW-DF2": -0.16, "optB88-vdW": -0.21, "HSE06-D3(BJ)": -0.16, "ωB97M-V": -0.19, "spread": "0.05 eV (31%)"}, "desorption_barrier_of_the_by_product_eV": "The products lie under 0.1 eV higher apart than where the path ended, which may be a strained state.", "vibrations": "calculated", "log10_prefactor_per_second_at_400_C": 11.5, "notes_on_the_results": {"doubts": ["A stretch of its way has no located saddle, and a higher one may lie there.", "One of its bonds parts where no saddle was located, so its saddle is that of another stage."]}}, "other_reactions": [{"equation": "EtOH → OEt* + H*, by O–H scission, opening one of the face's Si–O bonds", "notes_on_the_results": {"doubts": ["At 400 °C its product mostly falls back.", "A path with a saddle 0.37 eV lower was passed over, for its poorer product or its other stages."]}}]}}, "inhibitor_layers": {"Mo(110)": {"form": "a layer of C₂H₅O from EtOH, held by O–Mo bonds (EtOH → C₂H₅O* + ½ H₂)", "molecules_in_the_cell": 9, "molecules_per_nm2": 5.9, "height_Å": 4.6, "bonds_to_the_face": {"O–Mo": {"for_each_molecule": 2.9, "mean_Å": 2.21}}, "share_of_the_face_hidden_from_above": 0.95, "widest_opening_from_above_Å": 1.1, "widest_opening_with_one_missing_Å": 2.2, "energy_of_adding_the_first_eV": {"r²SCAN+rVV10": -2.02, "rev-vdW-DF2": -1.87, "optB88-vdW": -1.95, "spread": "0.15 eV (7%)"}, "loss_by_heat": {"equation": "C₂H₅O* → C₂H₅* + O*", "doubts": ["Some of these results are doubtful; see the notes after them."], "reaction_energy_eV": {"r²SCAN+rVV10": -0.83, "rev-vdW-DF2": -0.69, "optB88-vdW": -0.66, "spread": "0.17 eV (20%)"}, "vibrations": "calculated and estimated", "log10_rate_of_crossing_its_top_per_molecule_per_second": {"r²SCAN+rVV10": [4.6, 6.6, 7.9], "rev-vdW-DF2": [5.2, 7.1, 8.3], "optB88-vdW": [5.3, 7.2, 8.3], "spread": [0.7, 0.6, 0.4]}, "notes_on_the_results": {"doubts": ["In C₂H₅O* → C₂H₅* + O* nothing was followed to the gas. Its products were reached by no joined path, and may still lie far above their lowest places. So the molecule may decompose nearly as fast as it crosses that top.", "Its reaction energy is that of a lower form of the product, to which no way was calculated.", "The layer is crowded, in that its weakest molecule gains 1.0 eV less than a lone one in r²SCAN+rVV10. Any one molecule's loss can relieve that, so a fast loss may only thin the layer."]}}}, "SiO₂": {"form": "a layer of C₂H₅O from EtOH, held by O–Si bonds, in place of some of the face's OH (EtOH + OH* → C₂H₅O* + H₂O)", "molecules_in_the_cell": 5, "molecules_per_nm2": 3.4, "height_Å": 2.1, "bonds_to_the_face": {"O–Si": {"for_each_molecule": 1.0, "mean_Å": 1.61}}, "hydrogen_bonds": {"the face's O–H to its O": {"for_each_molecule": 0.2, "mean_Å": 2.04}}, "share_of_the_face_hidden_from_above": 0.62, "widest_opening_from_above_Å": 4.2, "widest_opening_with_one_missing_Å": 4.8, "face's_protons_left_in_the_cell": {"O–H": 1}, "energy_of_adding_the_first_eV": {"r²SCAN+rVV10": -0.2, "rev-vdW-DF2": -0.21, "optB88-vdW": -0.29, "HSE06-D3(BJ)": -0.23, "ωB97M-V": -0.24, "spread": "0.09 eV (45%)"}, "loss_by_heat": {"equation": "C₂H₅O* + H* → EtOH", "doubts": ["Some of these results are doubtful; see the notes after them."], "reaction_energy_with_the_by_product_in_the_gas_eV": {"r²SCAN+rVV10": 2.22, "rev-vdW-DF2": 2.04, "optB88-vdW": 2.22, "HSE06-D3(BJ)": 2.13, "ωB97M-V": 2.23, "spread": "0.19 eV (9%)"}, "vibrations": "calculated", "log10_rate_per_molecule_per_second": {"r²SCAN+rVV10": [-3.4, 0.7, 3.0], "rev-vdW-DF2": [-1.8, 1.7, 3.7], "optB88-vdW": [-3.4, 0.9, 3.3], "HSE06-D3(BJ)": [-2.7, 0.9, 3.1], "ωB97M-V": [-3.6, 0.3, 2.6], "spread": [1.8, 1.4, 1.1]}, "notes_on_the_results": {"doubts": ["Another proposed path, which might be lower, came to nothing in DFT.", "The step C₂H₅O* + H* → EtOH uses up a cell's 1 remaining acidic H, so by itself it can take at most 1 of its 5 molecules, and only thins the layer."]}}, "loss_by_H₂": {"equation": "C₂H₅O* + H₂ → EtOH + H*", "doubts": ["Some of these results are doubtful; see the notes after them."], "reaction_energy_with_the_by_product_in_the_gas_eV": {"r²SCAN+rVV10": 1.33, "rev-vdW-DF2": 1.22, "optB88-vdW": 1.37, "HSE06-D3(BJ)": 1.21, "ωB97M-V": 1.31, "spread": "0.16 eV (12%)"}, "vibrations": "calculated", "log10_rate_per_molecule_per_second": {"r²SCAN+rVV10": [-17.4, -12.7, -9.7], "rev-vdW-DF2": [-16.9, -12.3, -9.4], "optB88-vdW": [-17.4, -12.7, -9.7], "HSE06-D3(BJ)": [-17.2, -12.5, -9.5], "ωB97M-V": [-18.4, -13.4, -10.3], "spread": [1.5, 1.1, 0.9]}, "notes_on_the_results": {"doubts": ["One of its bonds parts where no saddle was located, so its saddle is that of another stage."]}}, "notes_on_the_results": {"doubts": ["By r²SCAN+rVV10 this form wouldn't be taken up in 100 s at 100 Pa and then stay for a second, between 100 and 300 °C, so the layer may not form."]}}}, "precursor_on_a_full_layer": {"Mo(110)": {"note": "These take the layer as given, though r²SCAN+rVV10 doesn't show it to stay at 250 or 400 or 550 °C.", "cell": "1.54 nm², with 160 atoms in the slab and its layer, 2×2 k-points and a cutoff of 540 eV", "doubts": ["Some of these results are doubtful; see the notes after them."], "whole_molecule": {"held_by": "the charge that it has traded with the surface, with no bond or hydrogen bond, going by distances", "shortest_distances_Å": {"its O to an inhibitor's H": 2.4}, "height_of_its_Mo_above_the_undisturbed_layer's_highest_heavy_atom_Å": 2.3, "bader_charge_of_the_bound_molecule_e": -0.66, "binding_energy_eV": {"r²SCAN+rVV10": -1.24, "rev-vdW-DF2": -1.04, "optB88-vdW": -1.24, "spread": "0.20 eV (16%)"}, "vibrations": "estimated", "desorption": {"log10_prefactor_per_second_at_400_C": 16.4, "log10_rate_constant_per_second": {"r²SCAN+rVV10": [5.8, 8.2, 9.7], "rev-vdW-DF2": [7.8, 9.7, 10.9], "optB88-vdW": [5.9, 8.3, 9.7], "spread": [2.0, 1.5, 1.2]}}}, "notes_on_the_results": {"doubts": ["The whole precursor binds more strongly once it has entered between the inhibitors, which is listed as a reaction.", "The bound precursor is partly or wholly an ion, with no bond to the face or the layer. Such ions repel, so this binding holds only for about one to a cell, and doesn't show that they would fill the sites. No hybrid checked that transfer of charge, which semilocal functionals tend to overstate."]}}, "SiO₂": {"note": "These take the layer as given, though r²SCAN+rVV10 doesn't show it to stay at 250 or 400 or 550 °C.", "whole_molecule": {"held_by": "bonding of its Mo to the face's O", "shortest_distances_Å": {"its Mo to the face's O": 2.48}, "height_of_its_Mo_above_the_undisturbed_layer's_highest_heavy_atom_Å": -1.2, "bader_charge_of_the_bound_molecule_e": -0.07, "binding_energy_eV": {"r²SCAN+rVV10": -0.82, "rev-vdW-DF2": -0.63, "optB88-vdW": -0.91, "HSE06-D3(BJ)": -0.88, "ωB97M-V": -0.91, "spread": "0.28 eV (34%)"}, "vibrations": "estimated", "desorption": {"log10_prefactor_per_second_at_400_C": 18.1, "log10_rate_constant_per_second": {"r²SCAN+rVV10": [10.2, 12.0, 13.1], "rev-vdW-DF2": [12.0, "at once", "at once"], "optB88-vdW": [9.3, 11.3, 12.5], "HSE06-D3(BJ)": [9.6, 11.5, 12.7], "ωB97M-V": [9.3, 11.3, 12.5], "spread": [2.7, null, null]}}}, "fastest_reaction_by_r²SCAN+rVV10_at_400_C": {"equation": "[C₂H₅O]* + MoO₂Cl₂ → Cl* + [C₂H₅O]MoO₂Cl, where the inhibitor's group is in square brackets", "doubts": ["Some of these results are doubtful; see the notes after them."], "sort": "an attack at the O that anchors the inhibitor, with a ligand going to the face's Si", "lengths_at_its_top_Å": {"Mo–Cl, parting": 2.88, "O–Si, parting": 2.23, "Mo–O, forming": 1.98, "Cl–Si, forming": 2.15}, "reaction_energy_with_the_by_product_in_the_gas_eV": {"r²SCAN+rVV10": 0.45, "rev-vdW-DF2": 0.42, "optB88-vdW": 0.49, "HSE06-D3(BJ)": 0.42, "ωB97M-V": 0.51, "spread": "0.09 eV (20%)"}, "vibrations": "estimated", "log10_prefactor_per_second_at_400_C": 13.2, "notes_on_the_results": {"doubts": ["Its saddle is so flat that the precursor's and the reacting atoms' vibrations show no unstable mode, so it may be only a shoulder."]}}, "other_reactions": [{"equation": "O–H* + MoO₂Cl₂ → O–MoO₂Cl* + HCl", "r²SCAN+rVV10": {"reaction_energy_with_the_by_product_in_the_gas_eV": 0.07}}]}}, "precursor_on_a_layer_with_one_molecule_missing": {"Mo(110)": {"note": "These take the layer as given, though r²SCAN+rVV10 doesn't show it to stay at 250 or 400 or 550 °C.", "cell": "1.54 nm², with 152 atoms in the slab and its layer, 2×2 k-points and a cutoff of 540 eV", "not_searched": ["No further reaction was searched, since in the learned potential the precursor reacts freely with the face itself."], "whole_molecule": {"held_by": "bonding of its Mo to the face's Mo, bonding of its O to the face's Mo and bonding of its Cl to the face's Mo", "shortest_distances_Å": {"its Mo to the face's Mo": 2.52, "its O to the face's Mo": 2.0}, "height_of_its_Mo_above_the_undisturbed_layer's_highest_heavy_atom_Å": -1.9, "bader_charge_of_the_bound_molecule_e": -1.97, "binding_energy_eV": {"r²SCAN+rVV10": -4.48, "rev-vdW-DF2": -3.81, "optB88-vdW": -3.86, "spread": "0.67 eV (15%)"}, "vibrations": "estimated", "desorption": {"log10_prefactor_per_second_at_400_C": 18.2, "log10_rate_constant_per_second": {"r²SCAN+rVV10": [-23.9, -14.5, -8.6], "rev-vdW-DF2": [-17.5, -9.5, -4.5], "optB88-vdW": [-18.0, -9.9, -4.8], "spread": [6.4, 5.0, 4.1]}}}, "fastest_reaction_by_r²SCAN+rVV10_at_400_C": {"equation": "MoO₂Cl₂ → MoO₂Cl* + Cl*", "doubts": ["Some of these results are doubtful; see the notes after them."], "sort": "scission of its Mo–Cl bond", "lengths_at_its_top_Å": {"Mo–Cl, parting": 2.79}, "reaction_energy_eV": {"r²SCAN+rVV10": -4.56, "rev-vdW-DF2": -3.88, "optB88-vdW": -3.91, "spread": "0.68 eV (15%)"}, "vibrations": "from the clean face and estimated", "log10_prefactor_per_second_at_400_C": 13.2, "notes_on_the_results": {"doubts": ["By r²SCAN+rVV10 at 400 °C its product mostly falls back, so its rate rests on the assumed further step, and would be higher if that is quicker, as when its parts move apart on the metal or one of them desorbs.", "Its saddle wasn't followed down to the reactants and the products.", "The search met a form of the layer that lies 0.16 eV below the one that it was given, and its energies count from that."]}}, "notes_on_the_results": {"doubts": ["The search met a form of the layer that lies 0.16 eV below the one that it was given, and its energies count from that."]}}, "SiO₂": {"note": "These take the layer as given, though r²SCAN+rVV10 doesn't show it to stay at 250 or 400 or 550 °C.", "whole_molecule": {"held_by": "bonding of its Mo to the face's O", "shortest_distances_Å": {"its Mo to the face's O": 2.4}, "height_of_its_Mo_above_the_undisturbed_layer's_highest_heavy_atom_Å": -0.2, "bader_charge_of_the_bound_molecule_e": -0.08, "binding_energy_eV": {"r²SCAN+rVV10": -0.85, "rev-vdW-DF2": -0.69, "optB88-vdW": -0.92, "HSE06-D3(BJ)": -0.92, "ωB97M-V": -0.91, "spread": "0.23 eV (27%)"}, "vibrations": "estimated", "desorption": {"log10_prefactor_per_second_at_400_C": 17.4, "log10_rate_constant_per_second": {"r²SCAN+rVV10": [9.3, 11.1, 12.2], "rev-vdW-DF2": [10.8, 12.3, 13.2], "optB88-vdW": [8.6, 10.6, 11.8], "HSE06-D3(BJ)": [8.6, 10.6, 11.8], "ωB97M-V": [8.7, 10.7, 11.9], "spread": [2.2, 1.7, 1.4]}}}, "fastest_reaction_by_r²SCAN+rVV10_at_400_C": {"equation": "O–H* + MoO₂Cl₂ → O–MoO₂Cl* + HCl", "sort": "exchange of its Cl with the face's O–H", "lengths_at_its_top_Å": {"O–H, parting": 1.3, "H–Cl, forming": 1.48, "Mo–O, forming": 2.02}, "reaction_energy_with_the_by_product_in_the_gas_eV": {"r²SCAN+rVV10": -0.08, "rev-vdW-DF2": 0.0, "optB88-vdW": -0.11, "HSE06-D3(BJ)": -0.15, "ωB97M-V": -0.17, "spread": "0.17 eV"}, "desorption_barrier_of_the_by_product_eV": {"r²SCAN+rVV10": 0.41, "rev-vdW-DF2": 0.39, "optB88-vdW": 0.48, "HSE06-D3(BJ)": 0.44, "ωB97M-V": 0.39, "spread": "0.09 eV (22%)"}, "vibrations": "calculated and estimated", "log10_prefactor_per_second_at_400_C": 13.2}, "other_reactions": [{"equation": "[C₂H₅O]* + MoO₂Cl₂ → Cl* + [C₂H₅O]MoO₂Cl, where the inhibitor's group is in square brackets", "doubts": ["Some of these results are doubtful; see the notes after them."], "r²SCAN+rVV10": {"reaction_energy_with_the_by_product_in_the_gas_eV": 0.36}, "notes_on_the_results": {"doubts": ["The surface without what leaves was built afresh from the undisturbed layer, which gave a lower form than the search's own. No path to that form was searched."]}}]}}, "comparison": {"about": "These are calculated steps on ideal slabs, and no forecast of whether or where a film grows, even where the methods agree. A rule that we built on such steps called 22 of 50 published cases of selective deposition rightly (44%), where always saying “no selectivity” gets 25. What follows comes from the same states as the rates above. The precursor's uptake is how often an empty site gains it for at least a second. Where the bound molecule stays that long, every collision is assumed to count, less any that a calculated saddle before that state turns back. Otherwise it's the collisions times the chance of its likeliest reaction that leaves its central atom there. It has a range where a product can fall back or carry that atom off, or where the whole molecule, if it ignored its neighbours, would fill most sites but leaves within a second, as the further step that uses that state up takes a second or no time. Where r²SCAN+rVV10 has a by-product leave within that second, its calculated exit is the further step, and gives no range. By our own criterion the inhibitor stays where a lone molecule takes the layer's form within 100 s at 100 Pa, and then can't return to the gas within a second. A form that loses an H to a metal, or an acidic one to a bare metallic nitride's N or a metal's adsorbed O (whose hop to the metal is assumed), stays instead unless it's over 0.2 eV uphill in free energy, with that H adsorbed or gone as H₂ at 0.1 Pa, and always where we lack the H's energy. The layer is then taken to be complete, unless heat removes one of its molecules, or takes one over the top of a scission on a metal (other than a β hydrogen's), within a second, which may only thin it, and the precursor then has no rate. Nor has it where a form that wouldn't last crosses such a top, or loses one of two fragments other than H, sooner than it returns to the gas. Otherwise, where no form stays the surface is taken to be clean, though a few molecules may still break there, and where only another form does, whose layer wasn't calculated, the precursor has no rate. A layer is full by our own cut-off on what a further molecule gains, and a missing molecule's site is as it was before the inhibitor came. Further bonds, cross-links and reactions of a molecule's leftover ligands are left out, and only a few sorts of loss were searched. A form that has given off a by-product is assumed not to return, though on a hydroxylated oxide it might, by taking a neighbouring OH's proton.", "the_inhibitor's_fate": {"Mo(110)": {"r²SCAN+rVV10": ["thins or decomposes", "thins or decomposes", "thins or decomposes"], "rev-vdW-DF2": ["thins or decomposes", "thins or decomposes", "thins or decomposes"], "optB88-vdW": ["thins or decomposes", "thins or decomposes", "thins or decomposes"]}, "SiO₂": {"r²SCAN+rVV10": ["reacts too slowly to stay", "is thinned by heat", "is thinned by heat"], "rev-vdW-DF2": ["reacts too slowly to stay", "reacts too slowly to stay", "is thinned by heat"], "optB88-vdW": ["reacts too slowly to stay", "is thinned by heat", "is thinned by heat"], "HSE06-D3(BJ)": ["reacts too slowly to stay", "reacts too slowly to stay", "reacts too slowly to stay"], "ωB97M-V": ["reacts too slowly to stay", "reacts too slowly to stay", "reacts too slowly to stay"]}}, "at_400_C": {"the inhibitor": "By r²SCAN+rVV10, on Mo(110) the inhibitor thins or decomposes, and on SiO₂ it is thinned by heat. On Mo(110) heat breaks up a better-held molecule of the layer in very roughly 10^-7 s (C₂H₅O* → C₂H₅* + O*, -0.8 eV), though its fragments may rejoin. What that leaves can differ from the calculated gap. On SiO₂ heat removes a better-held molecule of the layer in very roughly 10^-1 s (C₂H₅O* + H* → EtOH, +2.2 eV), but that uses up the acidic H, and so only thins it. What that leaves can differ from the calculated gap. By rev-vdW-DF2, HSE06-D3(BJ) and ωB97M-V, on SiO₂ it reacts too slowly to stay."}}, "run_times": {"about": "Measured hours of all the calculations that this pair draws on, most of which other records share. A card is a GPU.", "programs": ["dft", "dft", "PET-MAD-S 1.6.0", "simple-dftd3 1.7"], "r²SCAN+rVV10": {"core_hours": 1478.16}, "rev-vdW-DF2": {"core_hours": 199.52}, "optB88-vdW": {"core_hours": 201.01}, "HSE06-D3(BJ)": {"core_hours": 5.54, "card_hours": 0.17}, "ωB97M-V": {"core_hours": 11.28, "card_hours": 0.34}, "searches, and other runs": {"core_hours": 663.95, "card_hours": 0.23}}}